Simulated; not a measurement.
{"formula": "LaCo6Si4", "space_group": "P-6m2", "property": "altermagnetism and spin splitting", "method": {"name": "r²SCAN", "program": "dft", "known_error": "Its classing of a given order agreed with a second analysis for all 137 antiferromagnets in our tests, so it is as sure as the calculated order and structure."}, "notes": ["The remaining notes are on the crystal's structure and ground state.", "r²SCAN puts the magnetic metals Cr, Fe and Co too low in energy beside many of their compounds, so one that has been made can seem unstable, most of all where that element is among its competing phases.", "r²SCAN can give a metal moments that are too large, or that the real one lacks, and can choose the wrong order."], "structure": {"cell": {"a": 6.623, "c": 3.657}, "sites": [["La", "1a", 0, 0, 0], ["Co", "3j", 0.5347, 0.4653, 0], ["Co", "3k", 0.2081, 0.7919, 0.5], ["Si", "1c", "1/3", "2/3", 0], ["Si", "3k", 0.796, 0.204, 0.5]], "relaxed_in": "r²SCAN", "starting_structure": "a calculated one from the Alexandria database"}, "values": {"is_altermagnet": false, "largest_spin_moment_within_a_sphere_μB": 0.94}, "ground_state": {"method": "r²SCAN", "program": "dft", "energy_above_hull_meV_per_atom": 44, "magnetic_order": "antiferromagnetic"}, "notes_on_the_results": {"notes": ["In the calculated order, spins are parallel out to 2.49 Å, and opposed in all of the Co2–Co2 pairs at 3.66 Å and in 2/3 at 4.14 Å. An element's sites are numbered as they come in the structure. The real crystal's pattern can be another.", "It isn't an altermagnet, since a translation takes one spin's atoms to the other's, which makes the two spins' bands the same at every k-point. None of the orders that were searched is one."]}}